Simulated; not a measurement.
{"formula": "CaAl4Si2O10(OH)2", "space_group": "Cc", "property": "band gap under pressure", "method": {"name": "r²SCAN, from cells of slightly less and more volume with the shape and atoms relaxed, at 0 K", "program": "dft", "known_error": "In our tests of r²SCAN on nine mostly stiff crystals without moments, the gap's dE/d ln V was on average 1.0 eV from the measured one and its dE/dP 7 meV per GPa, though a soft crystal's error per GPa can be many times that."}, "notes": ["The remaining notes are on the crystal's structure and ground state.", "The gap in r²SCAN is typically 20 to 30% too narrow, by our tests."], "values": {"gap_slope_with_pressure_meV_per_GPa": 56.8, "gap_slope_with_log_volume_eV": -6.25, "least_direct_gap_slope_with_log_volume_eV": -6.2, "hydrostatic_bulk_modulus_GPa": 110}, "structure": {"cell": {"a": 5.101, "b": 8.834, "c": 19.166, "beta": 95.6}, "sites": [["Ca", "4a", -0.0005, 0.0948, 0.0001], ["Al", "4a", 0.0359, 0.429, 0.1081], ["Al", "4a", 0.2504, 0.0828, 0.7502], ["Al", "4a", 0.2488, 0.4157, 0.75], ["Al", "4a", 0.4519, 0.2579, 0.8921], ["H", "4a", 0.1362, 0.1602, 0.1913], ["H", "4a", 0.3612, 0.3422, 0.3091], ["Si", "4a", 0.0452, 0.2415, 0.6049], ["Si", "4a", 0.4641, 0.0725, 0.3953], ["O", "4a", 0.038, 0.4463, 0.1976], ["O", "4a", 0.0453, 0.0668, 0.1982], ["O", "4a", 0.105, 0.245, 0.6897], ["O", "4a", 0.1371, 0.4008, 0.5714], ["O", "4a", 0.2106, 0.107, 0.5704], ["O", "4a", 0.2311, 0.2797, 0.0807], ["O", "4a", 0.2662, 0.3988, 0.9301], ["O", "4a", 0.2883, 0.2144, 0.4195], ["O", "4a", 0.3608, 0.0839, 0.9285], ["O", "4a", 0.3792, 0.2512, 0.8026], ["O", "4a", 0.4518, 0.4356, 0.3021], ["O", "4a", 0.4551, 0.0602, 0.3106]], "relaxed_in": "r²SCAN", "starting_structure": "a calculated one from the Materials Project"}, "ground_state": {"method": "r²SCAN", "program": "dft", "energy_above_hull_meV_per_atom": 0, "band_gap_eV": 5.5, "magnetic_order": "none"}, "notes_on_the_results": {"notes": ["With 2% less and more volume (steps of 0.02 in ln V), and the shape and atoms relaxed, the pressure changes by +2.32 and −2.07 GPa, which is a bulk modulus of 110 GPa. Each 1% of volume changes a by 0.25%, b by 0.28% and c by 0.46%, and the angles too.", "The r²SCAN gap changes by +127 meV when squeezed and by −123 meV when stretched, so dE/d ln V is −6.25 eV and dE/dP is 56.8 meV per GPa.", "The least direct gap changes by +125 meV when squeezed and by −123 meV when stretched, so its dE/d ln V is −6.20 eV and its dE/dP is 56.4 meV per GPa."]}, "run_times": {"this_property": ["r²SCAN relaxation in a fixed cell, 7 runs (42 atoms, 96 k-points): from 43 s (2 steps) to 91 s (5 steps) on 16 vCPUs (AMD EPYC), summing to 8.0 min.", "r²SCAN single point with band energies, 3 runs (42 atoms, 24 k-points, bands at 31 k-points): 14 to 18 s each on 16 vCPUs (AMD EPYC), summing to 49 s.", "Together these used 2.3 vCPU-hours."]}}